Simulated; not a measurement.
{"formula": "Sc6Sn2Ge", "space_group": "P-62m", "property": "magnetic ordering temperature, exchange couplings and magnons", "method": {"name": "r²SCAN linear response, with a classical Monte Carlo", "program": "The DFT code and UppASD 6.0.2"}, "notes": ["The spins are turned slightly, with all the electrons free to relax, and the energy is mapped on E = −Σ J e·e over pairs of unit vectors, so a positive J favours parallel spins.", "The Curie–Weiss temperature is much rougher than an ordering temperature, and can have the wrong sign where couplings compete.", "A coupling's neighbours are the number of such pairs that an atom of its first site has, on average.", "An element's sites are numbered as they come in the structure.", "The values leave out spin–orbit coupling.", "The remaining notes are on the crystal's structure and ground state.", "r²SCAN can give a metal moments that are too large, or that the real one lacks, and can choose the wrong order."], "caution": "Some of these results are doubtful; see the notes after them.", "values": {"curie_temperature_K": 688, "mean_field_temperature_K": 1010, "curie_weiss_temperature_K": 994, "model_keeps_the_order": true, "magnon_bandwidth_meV": 889, "spin_wave_stiffness_meV_Å2": 590, "exchange_stiffness_pJ_per_m": 6.8, "mean_spins_with_what_they_induce_μB": {"Sc1": 0.96, "Sc2": 1.01}, "chief_couplings": [{"pair": "Sc1–Sc1", "distance_Å": 3.25, "neighbours": 2, "J_meV": 27.4}, {"pair": "Sc1–Sc1", "distance_Å": 4.05, "neighbours": 2, "J_meV": 8.7}, {"pair": "Sc1–Sc2", "distance_Å": 3.37, "neighbours": 6, "J_meV": 36.0}, {"pair": "Sc1–Sc2", "distance_Å": 5.36, "neighbours": 2, "J_meV": 5.5}, {"pair": "Sc1–Sc2", "distance_Å": 5.66, "neighbours": 4, "J_meV": 3.4}, {"pair": "Sc2–Sc2", "distance_Å": 4.04, "neighbours": 4, "J_meV": 6.8}, {"pair": "Sc2–Sc2", "distance_Å": 4.04, "neighbours": 2, "J_meV": 4.4}, {"pair": "Sc2–Sc2", "distance_Å": 5.34, "neighbours": 2, "J_meV": -5.6}]}, "structure": {"cell": {"a": 7.658, "c": 4.045}, "sites": [["Sc", "3f", 0.2448, 0, 0], ["Sc", "3g", 0.597, 0, 0.5], ["Sn", "2c", "1/3", "2/3", 0], ["Ge", "1b", 0, 0, 0.5]], "relaxed_in": "r²SCAN", "starting_structure": "a calculated one from the Alexandria database"}, "ground_state": {"method": "r²SCAN", "program": "dft", "energy_above_hull_meV_per_atom": 10, "magnetic_order": "ferromagnetic"}, "notes_on_the_results": {"notes": ["In this calculation it is a metal. The moments on Sn (0.16 μB) and Ge (0.17 μB) count as induced, and not as spins. Induced moments are by Hirshfeld's partitioning.", "All of one atom's couplings add up to: Sc1 +288, Sc2 +229 meV. The model fades them out between 12 and 24 Å, and each sum is of the faded ones, though the chief couplings are given whole.", "In the model this order is stable against every small turn, so no spiral, canting or other order lies lower.", "Moments this small change their size as they turn, which the model leaves out, so the temperatures may be wrong by a factor of two or more.", "The magnons are from linear spin-wave theory without anisotropy. Their stiffness is the geometric mean of three principal values that run from 510 to 630 meV Å². The higher magnons would be broadened by the electrons' spin flips. The model holds these small moments at a fixed size, so its magnons may be far off.", "The response is on a k-mesh of 588 points, with a smearing of 0.1 eV.", "A metal's distant couplings converge slowly. In our test on 142 metals of up to 16 atoms, by the force theorem, a k-mesh 1.5 times as fine, with the couplings faded out by 36 Å, changed the mean-field temperature by a median 1%. It changed those stiffnesses and magnon speeds that we would give as values by a median 3%, and one in ten by over 14%, and it reversed the order's stability against small turns in 9 of the metals."]}, "run_times": {"this_property": ["r²SCAN single point (9 atoms, 112 k-points, spin-polarised, light settings): 14 s on 4 vCPUs (AMD EPYC).", "r²SCAN single point with exchange couplings (9 atoms, 588 k-points, spin-polarised): 7.0 min on 16 vCPUs (Intel Xeon).", "UppASD, classical Heisenberg Monte Carlo temperature scan with the model's ground state and spin waves (6 spins and 5,118 couplings per cell, supercells of some thousands of spins): 6.8 min on 4 vCPUs (AMD EPYC).", "Together these used 2.3 vCPU-hours."]}}